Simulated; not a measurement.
{"fragment": "HN(CH3)2", "formula": "C2H7N", "face": "HfSi(210)", "about": "Part of a network of reactions for the thermal atomic layer deposition of HfSi on itself. The slab was cut from the crystal at rev-vdW-DF2's lattice (a = 6.878, b = 3.778, c = 5.234 Å), and is 6.0 Å thick, with its lowest 42% of atoms held and Si outermost. In rev-vdW-DF2 it had the lowest surface energy of 39 endings of 9 low-index faces that aren't polar, each in its smallest cell, at chemical potentials midway between those of the film's equilibria with its two neighbouring solids. In rev-vdW-DF2's tests of this slab with Cl, CO and an adatom, a finer k-mesh than the energies' moved an energy of adsorption by up to 0.004 eV (0.2%), a wider cell (where the site was the same) by 0.009 eV (0.5%), and more held layers by 0.07 eV (4.1%), where the percentages are of those energies' mean size.", "method": "Plane-wave PAW DFT. rev-vdW-DF2 made the structures and vibrations, from starts that learned potentials proposed, and r²SCAN+rVV10, optB88-vdW and RPBE are single points on those structures. optB88-vdW is close kin to rev-vdW-DF2, so their agreement shows little, and RPBE has no dispersion, so it binds large fragments too weakly. A star marks what is adsorbed. Each fragment is alone in its cell on a clean face, where a film that grows is crowded and rough. Energies are electronic, with no zero-point energy unless they say so. The slab is Hf24Si24, with its lowest 20 atoms held, in a cell of 1.07 nm² by 22.5 Å, with a dipole correction. Its k-mesh is 2×2 shifted for structures and 3×3 for energies, which are extrapolated from a Gaussian smearing of 0.2 eV. Each energy had a search for lower electronic states. rev-vdW-DF2's also tested for a magnet, and the other methods have spin only where it found one. Free molecules and solids were relaxed in rev-vdW-DF2 too, in cells and meshes of their own, and each method has one cutoff for them and the slab. Atoms count as bonded within 1.22 times the sum of their covalent radii plus 0.1 Å, and hollows of different stacking aren't told apart. Wavenumbers are with the slab held still, so by the reduced mass the stretch of a bond to one of its atoms is too low, by up to about half where that atom is much the lighter.", "search": "The learned potential PET-MAD relaxed 112 starts, which were made by docking it at random sites. It then tried 64 changes to the lowest. Another learned potential relaxed 144 more starts. DFT relaxed 3 of the proposed structures.", "known_errors": ["Against 9 binding energies of H, O and small molecules on Ru, Rh and Ir, derived from measurements, the mean absolute error was 0.33 eV (29% of the mean size) in rev-vdW-DF2, 0.49 (43%) in r²SCAN+rVV10, 0.33 (29%) in optB88-vdW and 0.29 (25%) in RPBE. In rev-vdW-DF2, all of them were too strong. RPBE's error is mostly that of NH₃ and two alkanes, which it binds too weakly or not at all. In rev-vdW-DF2, 7 differences between them of over 0.2 eV (0.61 on average) were 25% off, and 100% had the right sign. So rev-vdW-DF2 missed our pass mark (0.2 eV and 25%, with differences under 50% off and 85% right in sign). Trends between faces are barely tested. No measured case had a halogen, a precursor or a large ligand, or was on Mo or a compound.", "A random 75 early fragments were searched again, about three times as hard and from another seed. In rev-vdW-DF2 that found a state over 0.1 eV lower (3% of a mean formation energy) in 6 of them, by at most 0.8 eV. The larger ones among them had had about 50 to 65 starts on PET-MAD, where later ones have 112."], "adsorption_energy_eV": {"reaction": "HN(CH3)2(g) → HN(CH3)2*", "rev-vdW-DF2": -1.54, "r²SCAN+rVV10": -1.65, "optB88-vdW": -1.59, "RPBE": -0.79, "range": "0.86 eV, 62% of their mean size (0.11 eV without RPBE)", "signs": "agree"}, "formation_energy_eV": {"reaction": "2 CH4(g) + NH3(g) → HN(CH3)2* + 2 H2(g)", "rev-vdW-DF2": 0.35, "r²SCAN+rVV10": 0.46, "optB88-vdW": 0.28, "RPBE": 1.41, "range": "1.13 eV, 181% of their mean size (0.18 eV without RPBE)", "signs": "agree"}, "desorption": {"about": "Whole, by detailed balance with an ideal gas, assuming that every collision sticks with no barrier, on 15 sites a nm². It may react sooner. The adsorbate's atoms vibrate harmonically on a rigid slab, with imaginary modes and those under 50 cm⁻¹ raised to that, which understates the entropy of what is loosely bound.", "°C": [200, 300, 400], "rev-vdW-DF2_zero_point_change_on_adsorbing_eV": 0.07, "free_energy_of_adsorption_at_10_Pa_eV": {"rev-vdW-DF2": [-0.25, 0.0, 0.25], "r²SCAN+rVV10": [-0.36, -0.11, 0.13], "optB88-vdW": [-0.3, -0.05, 0.19], "RPBE": [0.5, 0.75, 1.0]}, "log10_rate_constant_per_s": {"rev-vdW-DF2": [1.4, 4.0, 5.8], "r²SCAN+rVV10": [0.2, 3.0, 5.0], "optB88-vdW": [0.8, 3.6, 5.4], "RPBE": [9.4, 10.7, 11.5], "range": [9.2, 7.7, 6.5], "range_without_RPBE": [1.2, 1.0, 0.8]}}, "in_rev-vdW-DF2": {"bonded": "N to 1 Hf", "bonds_to_the_slab_Å": {"N5–Hf(s)": [2.38]}, "own_bonds_Å": {"C1–N5": 1.48, "N5–C7": 1.48}, "bader_charge_e": -0.01, "bader_charges_e": {"C1": 0.29, "N5": -1.05, "C7": 0.29}, "work_function_eV": {"clean": 4.4, "with_it": 3.58}, "d_band_centre_of_the_bonded_atoms_when_clean_eV": 1.36, "largest_move_of_a_slab_atom_Å": 0.15, "wavenumbers_cm-1": "57 65 76 177 189 236 242 344 427 868 956 996 1041 1095 1187 1224 1383 1392 1411 1431 1441 1448 1450 2914 2917 2996 2998 3030 3032 3307", "poses_and_their_eV_above_it_on_the_structures_mesh": [["N to 1 Hf", 0.0], ["N to 1 Hf", 0.02]], "structure_Å": "C1 0.00 0.00 2.80; H2 0.89 0.64 2.69; H3 -0.87 0.51 2.37; H4 -0.18 -0.18 3.87; N5 0.23 -1.27 2.08; H6 -0.64 -1.82 2.14; C7 1.31 -2.06 2.73; H8 1.10 -2.19 3.81; H9 1.39 -3.04 2.24; H10 2.26 -1.52 2.61; Hf(s) 0.32 -1.05 -0.29"}, "run_times": ["a search for a fragment's poses with the learned potential PET-MAD (58 atoms): 307 s on 16 vCPUs (Intel Xeon).", "relaxations with a learned potential, and not DFT (58 atoms): 19 s on one shared H100.", "rev-vdW-DF2 relaxation of a slab, 4 runs (48 to 58 atoms): 69 to 246 s each on 16 vCPUs (Intel Xeon).", "rev-vdW-DF2 single point on a slab, with a search for lower electronic states, 3 runs (48 to 58 atoms): 25 to 391 s each on 16 vCPUs (AMD EPYC, Intel Xeon).", "r²SCAN+rVV10 single point on a slab, with a search for lower electronic states, 2 runs (48 to 58 atoms): 90 to 425 s each on 16 vCPUs (AMD EPYC, Intel Xeon).", "optB88-vdW single point on a slab, with a search for lower electronic states, 2 runs (48 to 58 atoms): 50 to 53 s each on 16 vCPUs (AMD EPYC, Intel Xeon).", "RPBE single point on a slab, with a search for lower electronic states, 2 runs (48 to 58 atoms): 24 to 46 s each on 16 vCPUs (AMD EPYC, Intel Xeon).", "rev-vdW-DF2 force constants of an adsorbate by finite differences in the DFT code, 2 runs (58 atoms): 467 to 695 s each on 16 vCPUs (AMD EPYC, Intel Xeon)."]}